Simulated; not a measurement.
{"formula": "RaCoO3", "space_group": "P6_3/mmc", "property": "electric field gradients and quadrupole couplings", "method": {"name": "r²SCAN+U (U = 2.3 eV on Co)", "program": "dft", "known_error": "In our tests on 74 crystals, none a known magnet or with a U, 83 quadrupole couplings lay typically 10% from the measured ones, but small ones can be far off, and in four salts with nearly degenerate d orbitals Fe's Mössbauer splittings were mostly 1.6 to 3 times too large."}, "notes": ["The gradients are for atoms at rest. Vzz is the tensor's principal value of largest size. A coupling is the size of eQVzz/h, for the isotope's tabulated quadrupole moment Q (Stone, IAEA, INDC(NDS)-0833, 2021).", "We haven't compared a gradient at Ra with measurement, so the known error doesn't cover it.", "The values leave out spin–orbit coupling.", "The remaining notes are on the crystal's structure and ground state.", "One compound that might be among its lowest competing phases, Ra₈Co₇O₂₁ (structure by analogy, space group Fdd2, with 72 atoms in its primitive cell), went uncalculated, so the energy above the hull may be too low.", "Nearly all the compounds of Ra from which the hull is built are copies of like elements' compounds, so a missing competing phase is likelier than usual.", "In our tests on oxides, the gap in r²SCAN with a U missed measured ones by 0.5 eV on average, and was about as often too wide as too narrow.", "r²SCAN+U can choose the wrong magnetic order, or give one to a crystal that really has none."], "caution": "Some of these results are doubtful; see the notes after them.", "structure": {"cell": {"a": 5.816, "c": 4.787}, "sites": [["Ra", "2c", "1/3", "2/3", 0.25], ["Co", "2a", 0, 0, 0], ["O", "6h", 0.856, 0.712, 0.25]], "relaxed_in": "r²SCAN+U (U = 2.3 eV on Co)", "starting_structure": "a guess, made by putting other elements into another crystal's structure, with its cell estimated from like compounds, by learned potentials and a fit to DFT's volumes"}, "values": {"sites": {"Ra": {"Vzz_1e21_V_per_m2": 26.1, "asymmetry": 0.24}, "Co": {"Vzz_1e21_V_per_m2": -12.5, "asymmetry": 1.0, "isotope": "59Co", "quadrupole_coupling_size_MHz": 127, "highest_NQR_line_MHz": 24.3}, "O": {"Vzz_1e21_V_per_m2": -12.8, "asymmetry": 0.21, "isotope": "17O", "quadrupole_coupling_size_MHz": 7.91, "highest_NQR_line_MHz": 2.35}}}, "ground_state": {"method": "r²SCAN+U", "program": "dft", "energy_above_hull_meV_per_atom": 0, "magnetic_order": "antiferromagnetic", "kind_of_order_is_decided_in_this_method": false}, "notes_on_the_results": {"notes": ["By Löwdin's projections, Co's d orbitals hold 7.12 electrons, and dxy + dx²−y² − (dxz + dyz)/2 − dz² is −0.42, with z along the axis of Vzz. These counts move charge from anions to cations, so they compare only between sites with like neighbours, and to about 0.03 electron. A positive imbalance makes Vzz more positive, but uneven p orbitals, which aren't counted, often outweigh it.", "The gradients are those of the magnetic state, whose order, uneven filling of the orbitals or slight distortion can give a site a gradient or an asymmetry that the structure's symmetry forbids. Where it makes a site's atoms differ, the largest is given. Vzz runs from −12.8 to −9.9 at O. An NQR line leaves out the hyperfine field of that order, which would split it.", "Where the asymmetry is near 1, Vzz's sign and axis say little.", "The remaining notes are on the crystal's structure and ground state.", "The magnetic order is undecided, since the lowest states are too close to rank with confidence.", "The gap depends on the order: in r²SCAN+U and on the same k-points, another state, with a net moment of 1.0 μB per formula unit, has a gap that is 0.07 eV narrower.", "The electrons with a U may settle in several states, and this is the lowest that a search found in this cell."]}, "run_times": {"this_property": ["r²SCAN+U single point with electric field gradients (20 atoms, 128 k-points, spin-polarised): 33 s on 16 vCPUs (Intel Xeon).", "r²SCAN+U single point (20 atoms, 128 k-points, spin-polarised): 56 s on 16 vCPUs (Intel Xeon).", "Together these used 24 vCPU-minutes."]}}